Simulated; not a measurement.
{"formula": "Ag2ZnSiO4", "space_group": "Pc", "property": "surface energy and band edges", "of": {"face": "(0 1 0)", "termination": "O, with AgZnO at 0.25 Å beneath it as cut"}, "method": {"name": "r²SCAN on a slab, with HSE06 for the band edges that are marked so", "program": "dft", "known_error": "In our tests on ten faces, ionisation energies were on average 0.4 eV off in HSE06 and 0.8 in r²SCAN, and up to 1.1 and 1.7 too low (MgO), and seven faces' affinities 0.3 and 0.4 eV off on average, and up to 0.9 and 1.2; the surface energy is untested."}, "notes": ["The band edges are the crystal's own, and leave out the face's states in the gap.", "The cut breaks 5.3 Ag–Ag (3.17 Å), 5.3 Ag–O (2.44 Å) and 5.3 Zn–O (1.96 Å) bonds per nm², for the two new faces together.", "The Ag–Ag pairs were taken for bonds by their distances alone. Here those atoms are at most weakly bonded to each other, so those pairs are better read as contacts.", "The slab is bare and stoichiometric. A learned potential (PET-OMat) chose its cut and starting positions, from which r²SCAN relaxed it, with its middle held. A reconstruction may have been missed.", "The remaining notes are on the crystal's structure and ground state.", "r²SCAN puts Cu's and Ag's filled d levels too high, so such a compound's gap is typically 0.8 to 1.5 eV too narrow, and can close."], "structure": {"cell": {"a": 5.468, "b": 5.454, "c": 8.779, "beta": 127.53}, "sites": [["Ag", "2a", 0, 0.1992, 0], ["Ag", "2a", 0.2194, 0.2986, 0.7348], ["Zn", "2a", 0.4805, 0.1912, 0.4919], ["Si", "2a", 0.7337, 0.3117, 0.2436], ["O", "2a", 0.0643, 0.2892, 0.2812], ["O", "2a", 0.4735, 0.154, 0.0509], ["O", "2a", 0.6248, 0.4012, 0.7109], ["O", "2a", 0.7683, 0.2069, 0.4305]], "relaxed_in": "r²SCAN", "starting_structure": "a measured one from the Crystallography Open Database", "slab": {"atoms": 48, "thickness_A": 16.4, "surface_cell": {"a": 5.47, "b": 6.96, "gamma": 91.0}}}, "values": {"surface_energy_J_per_m2": 0.65, "ionisation_energy_eV": 6.09, "electron_affinity_eV": 5.04, "ionisation_energy_hse06_eV": 6.88, "electron_affinity_hse06_eV": 4.65, "gap_at_face_eV": 0.6, "filled_surface_states_above_valence_top_eV": 0.45, "tensile_surface_stress_averaged_over_directions_N_per_m": 0.3, "outer_atoms_move_out_from_slab_middle_A": {"O": -0.02}}, "ground_state": {"method": "r²SCAN", "program": "dft", "energy_above_hull_meV_per_atom": 15, "magnetic_order": "none"}, "run_times": {"this_property": ["The learned potential PET-OMat, first guess at the structure, which DFT may not use (16 atoms): 7 s on 4 vCPUs (AMD EPYC).", "The learned potential PET-OMat, screening and relaxations of candidate slabs, 3 runs (at most 128 atoms): from 75 s (1 face) to 15 min (14 faces) on 16 vCPUs (AMD EPYC), summing to 18 min.", "r²SCAN relaxation in a fixed cell, 6 runs (cell with vacuum): from 69 s (32 atoms, 9 k-points, 7 steps) to 23 min (160 atoms, 4 k-points, 6 steps) on 16 vCPUs, summing to 39 min.", "r²SCAN single point, 7 runs: from 10 s (16 atoms, 60 k-points) to 39 s (32 atoms, 12 k-points, cell with vacuum) on 4 vCPUs (AMD EPYC), summing to 2.6 min.", "r²SCAN single point, 14 runs: from 8 s (16 atoms, 210 k-points) to 26 min (80 atoms, 70 k-points, cell with vacuum) on 16 vCPUs (AMD EPYC), summing to 55 min.", "r²SCAN single point with band energies, 3 runs (cell with vacuum): from 2.0 min (48 atoms, 30 k-points, bands at 29 k-points) to 44 min (160 atoms, 6 k-points, bands at 17 k-points) on 16 vCPUs (AMD EPYC), summing to 49 min.", "r²SCAN single point with band energies, 2 runs (16 atoms, bands at 1 k-point): 8 s (32 k-points) and 14 s (72 k-points) on 4 vCPUs (AMD EPYC).", "HSE06 single point with band energies (16 atoms, 72 k-points, bands at 3 k-points): 5.3 min on 16 vCPUs (Intel Xeon).", "HSE06 single point, 2 runs (32 atoms, cell with vacuum): 4.9 min (6 k-points) and 5.3 min (9 k-points) on 16 vCPUs (AMD EPYC).", "HSE06 single point (96 atoms, 4 k-points, cell with vacuum): 39 min on 32 vCPUs (AMD EPYC).", "Together these used 68 vCPU-hours.", "These runs were for 4 cuts of its faces together."]}}